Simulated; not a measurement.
{"formula": "C14H12BClN2O2", "space_group": "C2/m", "property": "spin–orbit splittings at the band edges", "method": {"name": "r²SCAN with spin–orbit coupling", "program": "dft", "known_error": "In our tests on 11 semiconductors with no atom heavier than tellurium, r²SCAN's split-off energies were typically 5% under the measured ones (in Carrier and Wei, arXiv:cond-mat/0403409), while its gaps are usually too narrow, and its spin splittings have had only one test against measurement (Sakano et al., arXiv:1205.3005)."}, "notes": ["The bands, and so the gap, were made self-consistent with spin–orbit coupling, with no atom moved.", "The crystal has an inversion, which with time reversal keeps every level twofold, so no band's spins are split.", "Coordinates of k are in the reciprocal axes of the conventional cell.", "The remaining notes are on the crystal's structure and ground state.", "In a crystal of molecules, the gap in r²SCAN+rVV10 was typically 35 to 45% narrower than by G₀W₀ in our tests."], "caution": "The crystal's structure or ground state is in some doubt; see the notes after the results.", "values": {"r²SCAN_gap_without_the_coupling_eV": 2.94, "r²SCAN_gap_with_the_coupling_eV": 2.94, "valence_top_at": "near k = (0.63, 0.04, 0.21)", "conduction_bottom_at": "zone-boundary point k = (0.5, 0.5, −0.5)", "valence_spin_splitting_meV": 0, "valence_spin_splitting_coefficient_α_eV_Å": 0, "conduction_spin_splitting_meV": 0, "conduction_spin_splitting_coefficient_α_eV_Å": 0}, "structure": {"cell": {"a": 11.872, "b": 11.516, "c": 9.467, "beta": 97.77}, "sites": [["C", "4i", 0.0767, 0, 0.2232], ["C", "4i", 0.1254, 0, 0.0941], ["C", "4i", 0.2948, 0, 0.5604], ["C", "4i", 0.3789, 0, 0.2989], ["C", "8j", 0.0534, 0.1082, 0.2826], ["C", "8j", 0.0787, 0.2081, 0.2149], ["C", "8j", 0.1265, 0.1991, 0.0873], ["C", "8j", 0.1418, 0.3946, 0.638], ["C", "8j", 0.1833, 0.3962, 0.5077], ["H", "8j", 0.0151, 0.1108, 0.3803], ["H", "8j", 0.0634, 0.2933, 0.2562], ["H", "8j", 0.1287, 0.3131, 0.6909], ["H", "8j", 0.1458, 0.2775, 0.0315], ["H", "8j", 0.1999, 0.3147, 0.4572], ["H", "8j", 0.196, 0.099, 0.8588], ["B", "4i", 0.2453, 0, 0.7061], ["O", "8j", 0.224, 0.1046, 0.7646], ["N", "8j", 0.1491, 0.0997, 0.0281], ["Cl", "4i", 0.4314, 0, 0.1357]], "relaxed_in": "r²SCAN+rVV10", "starting_structure": "a measured one from the Crystallography Open Database"}, "ground_state": {"method": "r²SCAN+rVV10", "program": "dft", "energy_above_hull_meV_per_atom": 247, "magnetic_order": "none"}, "notes_on_the_results": {"notes": ["Without the coupling, neither edge is a threefold level that lies clear of the other bands, so no split-off energy is given.", "The remaining notes are on the crystal's structure and ground state.", "Its volume ends 8% smaller and its cell's a ends 6% shorter than in the measured structure from which it began. The calculation leaves out thermal and zero-point expansion."]}, "run_times": {"this_property": ["r²SCAN single point, 2 runs (64 atoms): 10 s (18 k-points) and 11 s (75 k-points) on 16 vCPUs.", "r²SCAN single point with band energies, 2 runs (64 atoms, 18 k-points): 28 s (bands at 60 k-points) and 32 s (bands at 61 k-points) on 16 vCPUs (Intel Xeon).", "r²SCAN+SOC single point with band energies (64 atoms, 18 k-points, with a search for the band edges over many further k-points): 17 s on 16 vCPUs (AMD EPYC).", "Together these used 26 vCPU-minutes."]}}